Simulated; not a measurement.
{"formula": "Bi6ZnO8(SO4)2", "space_group": "C2", "property": "piezoelectric response", "method": {"name": "r²SCAN, from the Berry phases and stresses of strained cells, the Born charges and the vibrations at Γ, at 0 K", "program": "dft", "known_error": "In our tests of r²SCAN on three crystals like wurtzite, d₃₃ was 2 to 20% from the measured one, and a soft crystal's coefficients, or those whose electrons' and atoms' parts largely cancel, can be much further off."}, "notes": ["The coefficients are the independent ones of one domain, in Voigt's notation, with x along a and y in the plane of a and b. e is for a held strain, and d for a free crystal. Both change sign in the inverted crystal.", "The values leave out spin–orbit coupling.", "The remaining notes are on the crystal's structure and ground state.", "With spin–orbit coupling a gap in r²SCAN is usually too narrow, so it needn't be nearer the real one than the gap without."], "caution": "Some of these results are doubtful; see the notes after them.", "values": {"largest_longitudinal_e_C_per_m2": 1.29, "largest_longitudinal_d_pC_per_N": 13.6, "largest_shear_d_pC_per_N": 21.6, "size_of_hydrostatic_d_pC_per_N": 15.8, "largest_longitudinal_g_mV_m_per_N": 60.7, "largest_thickness_coupling_k2_percent": 7.9, "largest_shear_thickness_coupling_k2_percent": 4.7, "largest_clamped_film_e31f_C_per_m2": 0.38, "largest_harvesting_figure_GPa": 0.67, "e_C_per_m2": {"e14": 0.11, "e16": 0.12, "e21": 0.47, "e22": 1.29, "e23": 0.74, "e25": 0.04, "e34": 0.49, "e36": 0.17}, "d_pC_per_N": {"d14": 4.3, "d16": 6.8, "d21": -0.1, "d22": 12.5, "d23": 3.5, "d25": 1.7, "d34": 17.6, "d36": 11.0}, "elastic_constants_GPa": {"C11": 75.3, "C12": 25.4, "C13": 44.7, "C22": 96.1, "C23": 28.0, "C33": 117, "C44": 29.6, "C55": 37.1, "C66": 20.2, "C15": 2.3, "C25": -0.5, "C35": -3.4, "C46": -3.0}}, "structure": {"cell": {"a": 15.268, "b": 5.613, "c": 11.163, "beta": 130.96}, "sites": [["Bi", "4c", 0.0208, 0, 0.6933], ["Bi", "4c", 0.1546, 0.5049, 0.6464], ["Bi", "4c", 0.16, 0.5799, 0.9946], ["Zn", "2a", 0, 0.0087, 0], ["S", "4c", 0.1507, 0.4595, 0.2906], ["O", "2b", 0, 0.2734, 0.5], ["O", "2b", 0, 0.7549, 0.5], ["O", "4c", 0.0696, 0.4878, 0.3207], ["O", "4c", 0.0909, 0.9307, 0.9482], ["O", "4c", 0.1167, 0.2433, 0.1903], ["O", "4c", 0.1381, 0.6706, 0.199], ["O", "4c", 0.163, 0.7319, 0.8139], ["O", "4c", 0.1727, 0.2353, 0.8168], ["O", "4c", 0.2288, 0.9341, 0.5624]], "relaxed_in": "r²SCAN", "starting_structure": "a guess, made by putting other elements into another crystal's structure, and relaxing or resizing it with learned potentials"}, "ground_state": {"method": "r²SCAN", "program": "dft", "energy_above_hull_meV_per_atom": 0, "magnetic_order": "none"}, "notes_on_the_results": {"notes": ["The longitudinal e is largest in size along b, at +1.29 C/m². Of that, −0.15 comes from the electrons with the atoms held, and +1.44 from the atoms' shifts.", "A plate's most nearly longitudinal thickness vibration has a coupling k² of up to 7.9%, with the plate's normal along b. Along it, the static permittivity with the cell held is 22.7, and the stiffness against stretching is 96 GPa. A shear thickness vibration's k² is up to 4.7%, with the normal along (x, y, z) = (0.65, 0.00, 0.76). Its motion is along (x, y, z) = (0.00, 1.00, 0.00), with an e of 0.47 C/m² in size and a stiffness at zero field of 22.8 GPa. The static permittivity along that normal is 22.8.", "In a film that its substrate holds in the plane, the transverse coefficient e₃₁,f, which is the charge on its faces for a stretch in the plane, is up to 0.38 C/m² in size, with the film's normal along (x, y, z) = (−0.21, 0.97, 0.08). With that normal, e₃₁,f is +0.38 C/m² for a stretch along (x, y, z) = (0.18, −0.04, 0.98), against +0.14 for one across that. Of the +0.38, +0.15 comes from the electrons with the atoms held, and +0.23 from the atoms' shifts, to which the vibration at 90 cm⁻¹ (46% O, 39% Bi and 13% S, by kinetic energy) gives +0.45. The harvesting figure e₃₁,f²/ε is up to 0.67 GPa, with the normal along (x, y, z) = (−0.32, 0.94, 0.11), where the film's relative permittivity is 23.9.", "In size, the largest longitudinal d is 13.6 pC/N, along (x, y, z) = (0.24, 0.81, 0.53). The largest voltage coefficient g of a plate with electrodes on its faces, which is d over the free crystal's permittivity, both along its normal, is 60.7 mV m/N, along (x, y, z) = (0.39, 0.82, 0.41). The largest shear coefficient of any cut is 21.6 pC/N in size, with the field along (x, y, z) = (0.46, 0.00, 0.89), and the shear in a plane that contains the field. The hydrostatic coefficient, which is the polarisation that an equal pressure on all sides gives, is 15.8 pC/N in size. For a field along the polar axis, in whichever sense gives the larger result, the least of the three principal strain coefficients is −0.3 pC/N. That is no further from zero than its error of 0.8 pC/N, so its sign isn't settled.", "The remaining notes are on the crystal's structure and ground state.", "Without spin–orbit coupling, a wide gap in r²SCAN of an oxide of Bi is typically within about 10% of the measured edge of absorption."]}, "run_times": {"this_property": ["r²SCAN DFPT Γ-point phonons, permittivity and Born charges with their ground state (25 atoms, 24 k-points, further k-points of its own for the field's response): 1.9 min on 16 vCPUs (Intel Xeon).", "r²SCAN DFPT Γ-point phonons with their ground state (25 atoms, 108 k-points): 4.5 min on 16 vCPUs (Intel Xeon).", "r²SCAN single point with Berry-phase polarisation, 9 runs (25 atoms, 5×5×5 k-mesh): 27 to 69 s each on 16 vCPUs (Intel Xeon), summing to 6.1 min.", "Together these used 3.3 vCPU-hours."]}}